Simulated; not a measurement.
{"formula": "YOF", "space_group": "P4/nmm", "property": "point defect", "of": {"defect": "C on O's site"}, "method": {"name": "HSE06 supercell at one k-point, with the atoms held where r²SCAN left them after a search in PBEsol, and corrected for its size", "program": "VASP 6.6.1, with our DFT code for the band gap and the permittivities, and pydefect 0.10.1 for the correction", "known_error": "Only two deep acceptors' levels were checked, which were 0.06 and 0.13 eV deeper than measured."}, "notes": ["Charges from +4 to −2 were calculated, in a supercell of 60 atoms whose images lie 10.2 Å apart. There, at one mean-value k-point, away from Γ, VASP relaxed 21 defect structures with PBEsol, and then, with r²SCAN, the best at each charge that the defect held. A relaxation stops, often at its first step in the second functional, once it is predicted to gain under 4 meV more in the first or 8 meV in the second, and that gain is counted. One that runs out of steps may have up to 50 meV left. The size correction (after Kumagai and Oba) uses a static permittivity of 9.2 to 15.8 by axis.", "The remaining notes are on the crystal's structure and ground state.", "A real form can lie above another if it is made at high pressure or temperature. DFT can also misrank two forms, as r²SCAN puts rutile above anatase, and hcp Co above bcc.", "The gap in r²SCAN is typically 20 to 30% too narrow, by our tests."], "caution": "Some of these results are doubtful; see the notes after them.", "structure": {"origin_choice": 2, "cell": {"a": 3.833, "c": 5.45}, "sites": [["Y", "2c", 0.25, 0.25, 0.2113], ["O", "2a", 0.75, 0.25, 0], ["F", "2b", 0.75, 0.25, 0.5]], "relaxed_in": "r²SCAN", "starting_structure": "a calculated one from the Materials Project"}, "values": {"host_band_gap_eV": 6.64, "stable_charges": null, "transition_levels": [{"charges": "+4/+2", "above_valence_band_eV": 2.86, "below_conduction_band_eV": 3.77}, {"charges": "+2/+1", "above_valence_band_eV": 3.08, "below_conduction_band_eV": 3.56}, {"charges": "+1/-1", "above_valence_band_eV": null, "below_conduction_band_eV": null}, {"charges": "-1/-2", "above_valence_band_eV": 3.98, "below_conduction_band_eV": 2.66}]}, "ground_state": {"method": "r²SCAN", "program": "our DFT code", "energy_above_hull_meV_per_atom": 17, "magnetic_order": "none"}, "notes_on_the_results": {"notes": ["VASP then ran HSE06 on seven of the defect's structures and on the perfect cell, with the atoms held. Those are the states that were stable in r²SCAN or might become so, and the hybrid hasn't tested any other charge. The valence-band top is the perfect cell's highest level, moved by r²SCAN's step from its k-point to the true top, and the gap of 6.6 eV is HSE06's by our DFT code.", "The study in r²SCAN has these doubts. The closed shell at a charge of 0 came out unstable beside a stable open one, from whose structure it wasn't started. So a lower form or spin of it may have been missed, and its energy and levels aren't settled. That charge may be the lowest in mid-gap, so the energy there isn't settled. The hybrid ran only on its structures, so a level beside a charge of 0 isn't settled here either.", "As the Fermi level rises through the gap, the defect's charge seems to go from +4 to +2, then +1, then −1, then −2. (+4/+2) lies 2.86 eV above the valence-band top and 3.77 eV below the conduction-band bottom. It takes more than one electron at once (negative U), and there the charge +3 lies 0.18 eV higher. (+2/+1) lies 3.08 eV above the valence-band top and 3.56 eV below the conduction-band bottom. (+1/−1) isn't settled, and came out 3.61 eV above the valence-band top and 3.02 eV below the conduction-band bottom. It takes more than one electron at once (negative U), and there the charge 0 lies 0.44 eV higher. (−1/−2) lies 3.98 eV above the valence-band top and 2.66 eV below the conduction-band bottom.", "Counting from the valence-band top, the study from r²SCAN's energies, in the same gap, has (+4/+2) at 2.71 eV; (+2/+1) at 3.07 eV; (+1/−1) at 3.50 eV; (−1/−2) at 4.00 eV. Not all of that study's levels are settled.", "At a charge of −2, it has 4 Y at 2.17 Å, 4 O at 2.82 Å and 2 F at 2.85 Å, where O had 4 Y at 2.24 Å, 4 O at 2.71 Å and 2 F at 2.73 Å. At a charge of −1, with one unpaired electron and 48% of the atoms' spin on one C, it has 4 Y at 2.24 Å, 4 O at 2.71 to 2.82 Å and 2 F at 2.85 Å, where O had 4 Y at 2.24 Å, 4 O at 2.71 Å and 2 F at 2.73 Å. At a charge of +1, with one unpaired electron and 64% of the atoms' spin on one C and one O, it has 3 O at 1.44 to 2.83 Å, 2 Y at 2.31 Å and 2 F at 2.84 Å, where O had 4 Y at 2.24 Å, 4 O at 2.71 Å and 2 F at 2.73 Å, and lies 0.4 Å off the site, and one O atom has moved 0.9 Å towards the defect's site. At a charge of +2, with two unpaired electrons and 50% of the atoms' spin on one C, it has 3 O at 1.34 to 2.76 Å, 2 Y at 2.42 Å and 2 F at 2.78 Å, where O had 4 Y at 2.24 Å, 4 O at 2.71 Å and 2 F at 2.73 Å, and lies 0.4 Å off the site, and one O atom has moved 1.0 Å towards the defect's site. At a charge of +4, it has 2 O at 1.32 Å and 1 F at 2.70 Å, where O had 4 Y at 2.24 Å, 4 O at 2.71 Å and 2 F at 2.73 Å, and lies 0.9 Å off the site, and 2 O atoms have moved 0.9 to 1.0 Å towards the defect's site.", "No charge more positive than +4 was calculated, though it may reach one, so a level may be missing. Each charge's spin was chosen in PBEsol, at a k-point that splits degenerate levels, so a higher one may be the true one. Only the nearest neighbours are listed, so longer bonds may be left out.", "HSE06 often makes so wide a gap too narrow, by a few tenths of an eV or, in the widest, by over 2 eV, so levels may lie further from one edge or both than is given, and one just inside the true gap may be missed.", "The remaining notes are on the crystal's structure and ground state.", "The crystal lies 17 meV per atom above another structure of this formula, a measured one (COD 2106385) in space group R-3m."]}, "run_times": {"this_property": ["Our DFT code, r²SCAN single point (6 atoms, 108 k-points): 4 s on 4 vCPUs (AMD EPYC).", "Our DFT code, HSE06 single point with band energies (6 atoms, 64 k-points, bands at 4 k-points): 15 s on 16 vCPUs (AMD EPYC).", "Our DFT code, r²SCAN single point with band energies (6 atoms, 216 k-points, bands at 4 k-points): 5 s on 4 vCPUs (AMD EPYC).", "Our DFT code, r²SCAN DFPT Γ-point phonons, permittivity and Born charges with their ground state (6 atoms, 108 k-points, 108-point k-mesh for the density and further k-points of its own for the field's response): 17 s on 4 vCPUs (AMD EPYC).", "pydefect, finite-size charge corrections, 29 runs: 2 to 4 s each on 4 vCPUs, summing to 61 s.", "Its runs, timed or not, include those on the perfect crystal, and the semilocal search for the defect's structures."]}}